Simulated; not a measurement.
{"formula": "BiSc2O2", "space_group": "I4/mmm", "property": "optical response and colour of a metal", "method": {"name": "r²SCAN", "program": "dft", "known_error": "In our tests on 21 metals, its reflectance near 633 nm missed the measured one by 4 percentage points in the median, but by 19 to 28 in copper, TiN and AuAl₂, and in an earlier test by 38 in VN."}, "notes": ["The spectrum is that of independent particles, without local fields or spin–orbit coupling. The free electrons' damping isn't calculated, but taken as 0.1 eV. The transitions between bands are smeared by 0.1 eV, and their lifetimes, which would smooth peaks and dips, are left out.", "A reflectance is a flat surface's at normal incidence, and the colour is that of its mirror reflection in daylight. They and ε are means over polarisations. The film is free-standing and has that mean ε, and the sunlight is AM1.5G. The sphere is far smaller than the wavelength, and a value for a range is a mean over photon energy. The dip is the lowest clear local minimum from 390 to 750 nm, and its place is only rough.", "The lowest plasmon is taken as the first energy at which ε₁ rises through zero with an ε₂ under 2, or under 5 if that zero is sharp. The strongest peak of energy loss can lie far higher."], "structure": {"cell": {"a": 3.658, "c": 12.793}, "sites": [["Bi", "2a", 0, 0, 0], ["Sc", "4e", 0, 0, 0.3267], ["O", "4d", 0, 0.5, 0.25]], "relaxed_in": "r²SCAN", "starting_structure": "a calculated one, made by putting other elements into a structure from the Materials Project or the Crystallography Open Database and relaxing it with the learned potential PET-OMat"}, "values": {"unscreened_plasma_energy_of_free_electrons_eV": 5.06, "least_unscreened_plasma_energy_over_polarisations_eV": 0.39, "polarisation_of_plasmon_and_onset": "across c", "lowest_plasmon_eV": 1.87, "interband_onset_eV": null, "width_of_clear_window_above_plasmon_eV": 0.0, "reflectance_percent": {"450 nm": 32, "550 nm": 33, "633 nm": 25, "650 nm": 23}, "permittivity_at_633_nm": {"ε1": 5.6, "ε2": 3.5}, "dip_in_reflectance": {"wavelength_nm": 650, "reflectance_percent": 23}, "interband_ε2": {"0.5 eV": 14, "0.75 eV": 2.7, "1 eV": 1.0, "1.25 eV": 0.47, "1.5 eV": 1.1, "2 eV": 3.9, "3 eV": 7.1, "5 eV": 5.1}, "colour_CIELAB": {"L*": 64, "a*": -6, "b*": 0, "C*": 6}, "sunlight_absorbed_by_an_opaque_piece_percent": 50, "daylight_through_a_10_nm_film_percent": 55, "width_of_hyperbolic_range_eV": 1.45, "absorption_of_a_small_sphere_in_water_um2_per_um3": {"400 to 700 nm": 19, "700 to 1350 nm": 11}, "mean_interband_ε2_from_800_to_2500_nm": 2.3}, "ground_state": {"method": "r²SCAN", "program": "dft", "energy_above_hull_meV_per_atom": 22, "magnetic_order": "none"}, "notes_on_the_results": {"notes": ["The free electrons' plasma energy is 5.06 eV (6.2 across c and 0.4 along c). The plasmon is given for light polarised across c, where the crystal conducts best. With the transitions between bands, the lowest plasmon lies at 1.87 eV, where that polarisation's ε₁ rises through zero and ε₂, with the free electrons' part, is 2.8. With such a loss a zero counts only if its width is under a fifth of its energy, and this one's width is 0.22 eV, which depends on the assumed damping. By axis, the lowest plasmons are: 1.87 eV across c and 6.19 eV (a zero at 5.09 eV is too damped) along c.", "Up to 8 eV, the mean ε₂ of the transitions between bands has local peaks of 24 at 0.4 eV, 13 at 3.7 eV and 4.5 at 7.2 eV. For light polarised across c, the ε₂ of the transitions between bands is already over 1 at 0.3 eV, the lowest energy that is looked at, so no onset is given. But it falls under 1 higher up. Counting only energies below 5 eV, it stays there longest from 1.14 eV, and that stretch ends at 1.45 eV. It is over 1 at the plasmon, so no clear window, in which it would stay under 1, opens there.", "At 633 nm, by axis, ε is 2.1 + 4.1i across c and 13 + 2.2i along c. Depending on the polarisation, it reflects 21% across c and 32% along c, a contrast of 11 points.", "Between 0.5 and 5 eV, a small sphere of it in water absorbs with its most prominent peak at 1.72 eV, where its cross-section for each volume is 47 μm² per μm³ and ε is −3.4 + 2.6i for the polarisation that absorbs most. By 5 eV that cross-section has risen further, to 68. The sphere's plasmon needs ε₁ near −3.5 and a small ε₂.", "From 0.3 eV, the lowest energy that is looked at, to 1.75 eV the crystal is hyperbolic: ε₁ is negative for one polarisation and positive for another, and in both larger in size than ε₂. The loss matters least at 1.20 eV, where ε is −20 + 3.0i across c and 10 + 0.01i along c. Its upper end is set by the negative ε₁, and just beyond it ε is −2.6 + 2.6i across c."]}, "run_times": {"this_property": ["r²SCAN single point with independent-particle optics (5 atoms, 800 k-points, 36 empty bands): 5.1 min on 4 vCPUs (AMD EPYC)."]}}